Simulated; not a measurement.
{"material": "GaN with Zn on 25% of the cation sites and Ge on 25% of the cation sites, stress-free", "wanted": "its permittivity, stiffness and piezoelectric constants", "series": ["GaN with 12 Zn on cation sites and 12 X on cation sites, in a cell of 48 formula units, stress-free: the element X changes", "GaN with 12 X on cation sites and 12 Ge on cation sites, in a cell of 48 formula units, stress-free: the element X changes", "GaN with n Zn on cation sites and n Ge on cation sites, in a cell of 48 formula units, stress-free: the number n changes"], "method": "Plane-wave PAW DFT in our DFT code, at 0 K, in a neutral periodic cell of 48 formula units, Ga24Zn12Ge12N48, with a smooth cutoff centred at 570 eV (510 in HSE06). Structures were searched with the learned potential PET-MAD, and relaxed on the forces of r²SCAN+rVV10. The cations are in one fixed quasi-random arrangement. The cell's a and c are relaxed, and it keeps its hexagonal shape. Values in r²SCAN, PBEsol, LDA and HSE06 are each relaxed again in that functional, on its own lattice. Gaps are between the last filled and the first empty level on four k-points that include Γ, after a search for lower electronic states. Optical permittivities and Born charges are by perturbation theory, on k-points that our DFT code refines. The ions' harmonic response, the stiffness and the Berry phases are by finite differences on a shifted 2×2×2 k-mesh, and in HSE06 on those four points.", "definitions": "Permittivities are relative and at fixed strain, stiffnesses are at fixed field, and piezoelectric constants are the proper ones. All are those of one domain, with no part from moving walls, hopping defects or a change of phase. Axis 3 is c, from a cation to the anion that it bonds along c, and the tensors are averaged about it. d33f = e33/C33 and e31f = e31 − e33·C13/C33 are a clamped film's, kt² = e33²/(e33² + ε₀·ε33·C33), and the sound speed is the longitudinal one at open circuit. The effective polar frequency is that at which one vibration with all the Born charges' strength would give the ions' part of the permittivity. The shifts are means along axis 3, for a field or a strain along it, and linearity is tested only there. Coordinations are Hoppe's effective ones.", "known_errors": ["Mean errors of r²SCAN+rVV10 against measurements at room temperature, with marks that were set beforehand: undoped wurtzites' stiffness, 5% on 15 values (mark 10%); undoped wurtzites' piezoelectric constants, 17% on 6 values (mark 20%); undoped wurtzites' static permittivity, 8% on 5 values (mark 15%); d33 in wurtzite alloys other than AlScN, 57% on 4 values (mark 30%), which misses; their gain in d33, 37% on 6 changes with doping (mark 50%); wurtzites' optical permittivity, 12% on 11 values (mark 10%) and 37% on 5 changes with doping (mark 50%), which misses.", "For GaN alone, the sizes were off by these amounts: static permittivity +0 to +1% (2 values); stiffness −2 to +5% (5 values); optical permittivity +1% (1 value).", "Most alloys' measured values are films' or resonators', and laboratories differ by up to about half, so that error may not all be the method's. Strained films, GaN's piezoelectric constants and hosts other than AlN, GaN and ZnO weren't checked against measurements.", "Against denser k-meshes, in three alloys, the semilocal permittivities, stiffnesses and e33 moved by 0.2% at most, and the shears' e by under 2%.", "In 8 polar cells VASP, along our DFT code's patterns of shifts, differed on average by 12.6% in the ions' part of ε33, 1.2% in e33 and 0.3% in C33.", "In 12 nitride alloys, the standard deviation between two or three quasi-random arrangements was 0 to 8% in e33, 1 to 12% in d33f and 0 to 5% in ε33."], "phases": {"wurtzite": {"static_permittivity_33": {"r²SCAN+rVV10": 11.29, "r²SCAN": 11.4, "PBEsol": 12.26, "LDA": 11.63, "HSE06": 10.83}, "static_permittivity_11": {"r²SCAN+rVV10": 10.44, "r²SCAN": 10.52, "PBEsol": 11.29, "LDA": 10.75, "HSE06": 10.01}, "optical_permittivity_33": {"r²SCAN+rVV10": 5.97, "r²SCAN": 5.96, "PBEsol": 6.73, "LDA": 6.41, "HSE06": 5.42}, "optical_permittivity_11": {"r²SCAN+rVV10": 5.77, "r²SCAN": 5.76, "PBEsol": 6.49, "LDA": 6.19, "HSE06": 5.27}, "e33_C_per_m2": {"r²SCAN+rVV10": 0.7, "r²SCAN": 0.63, "PBEsol": 0.66, "LDA": 0.72, "HSE06": 0.67}, "e31_C_per_m2": {"r²SCAN+rVV10": -0.39, "r²SCAN": -0.35, "PBEsol": -0.38, "LDA": -0.42, "HSE06": -0.35}, "e15_C_per_m2": {"r²SCAN+rVV10": -0.29, "r²SCAN": -0.25, "PBEsol": -0.27, "LDA": -0.3, "HSE06": -0.26}, "d33_pm_per_V": {"r²SCAN+rVV10": 2.6, "r²SCAN": 2.3, "PBEsol": 2.6, "LDA": 2.6, "HSE06": 2.4}, "d31_pm_per_V": {"r²SCAN+rVV10": -1.4, "r²SCAN": -1.2, "PBEsol": -1.4, "LDA": -1.5, "HSE06": -1.3}, "d15_pm_per_V": {"r²SCAN+rVV10": -3.3, "r²SCAN": -2.9, "PBEsol": -3.3, "LDA": -3.4, "HSE06": -2.9}, "d33f_pm_per_V": {"r²SCAN+rVV10": 1.84, "r²SCAN": 1.69, "PBEsol": 1.84, "LDA": 1.88, "HSE06": 1.8}, "e31f_C_per_m2": {"r²SCAN+rVV10": -0.57, "r²SCAN": -0.51, "PBEsol": -0.55, "LDA": -0.61, "HSE06": -0.52}, "thickness_coupling_kt2_percent": {"r²SCAN+rVV10": 1.3, "r²SCAN": 1.0, "PBEsol": 1.1, "LDA": 1.3, "HSE06": 1.2}, "C33_GPa": {"r²SCAN+rVV10": 377, "r²SCAN": 372, "PBEsol": 357, "LDA": 385, "HSE06": 373}, "C11_GPa": {"r²SCAN+rVV10": 333, "r²SCAN": 330, "PBEsol": 315, "LDA": 337, "HSE06": 335}, "C12_GPa": {"r²SCAN+rVV10": 129, "r²SCAN": 125, "PBEsol": 122, "LDA": 132, "HSE06": 125}, "C13_GPa": {"r²SCAN+rVV10": 97, "r²SCAN": 93, "PBEsol": 92, "LDA": 100, "HSE06": 94}, "C44_GPa": {"r²SCAN+rVV10": 88, "r²SCAN": 88, "PBEsol": 83, "LDA": 87, "HSE06": 91}, "sound_speed_along_c_km_per_s": {"r²SCAN+rVV10": 7.92, "r²SCAN": 7.88, "PBEsol": 7.72, "LDA": 7.91, "HSE06": 7.9}, "gap_eV": {"r²SCAN+rVV10": 1.02, "r²SCAN": 1.02, "PBEsol": 0.62, "LDA": 0.8, "HSE06": 1.99}, "lattice_constants_A": {"r²SCAN+rVV10": [3.182, 5.185], "r²SCAN": [3.19, 5.196], "PBEsol": [3.187, 5.196], "LDA": [3.156, 5.15], "HSE06": [3.192, 5.188]}, "what_explains_them_in_r²SCAN+rVV10": {"c_over_a": 1.629, "mean_u": 0.3757, "least_and_most_buckling_of_a_column_A": [0.58, 0.73], "volume_per_cation_site_A3": 22.73, "density_g_per_cm3": 6.09, "by_element": {"Ga": {"coordination": 3.9, "bond_A": 1.94, "bader_charge_e": 1.67, "born_charge_11_33_e": [2.69, 2.81], "shift_against_N_pm_per_MV_per_cm": 0.25, "shift_against_N_pm_per_percent_of_strain": 0.83}, "Zn": {"coordination": 3.9, "bond_A": 2.012, "bader_charge_e": 1.13, "born_charge_11_33_e": [1.92, 2.06], "shift_against_N_pm_per_MV_per_cm": 0.26, "shift_against_N_pm_per_percent_of_strain": 1.15}, "Ge": {"coordination": 3.9, "bond_A": 1.87, "bader_charge_e": 2.06, "born_charge_11_33_e": [3.13, 3.27], "shift_against_N_pm_per_MV_per_cm": 0.22, "shift_against_N_pm_per_percent_of_strain": 0.57}, "N": {"coordination": 3.8, "bond_A": 1.933, "bader_charge_e": -1.63, "born_charge_11_33_e": [-2.61, -2.73]}}, "largest_shear_stress_that_the_held_shape_leaves_GPa": 0.2, "effective_polar_frequency_11_33_per_cm": [524, 514], "ions'_part_of_the_permittivity_33": {"linear": 5.32, "between fields of ±1 MV/cm": 5.32}, "with_the_ions_clamped": {"e33_C_per_m2": -0.88, "C33_GPa": 454}, "ions'_part_of_e33_C_per_m2": {"linear": 1.57, "between strains of ±0.5%": 1.57}}}}, "changes": {"from": "GaN, stress-free", "the wurtzite phase's static permittivity along c": {"r²SCAN+rVV10": 0.75, "r²SCAN": 0.77, "PBEsol": 1.07, "LDA": 0.93, "HSE06": 0.55, "methods_agree_on_the_sign": "yes"}, "the wurtzite phase's e33, in C/m²": {"r²SCAN+rVV10": -0.09, "r²SCAN": -0.1, "PBEsol": -0.09, "LDA": -0.09, "HSE06": -0.1, "methods_agree_on_the_sign": "yes"}, "the wurtzite phase's d33 with its plane clamped, in pm/V": {"r²SCAN+rVV10": -0.12, "r²SCAN": -0.13, "PBEsol": -0.12, "LDA": -0.1, "HSE06": -0.12, "methods_agree_on_the_sign": "yes"}, "the wurtzite phase's thickness coupling kt², in %": {"r²SCAN+rVV10": -0.3, "r²SCAN": -0.4, "PBEsol": -0.4, "LDA": -0.4, "HSE06": -0.4, "methods_agree_on_the_sign": "yes"}, "the wurtzite phase's C33, in GPa": {"r²SCAN+rVV10": -27, "r²SCAN": -27, "PBEsol": -25, "LDA": -24, "HSE06": -28, "methods_agree_on_the_sign": "yes"}}, "r²SCAN+rVV10_structure_of_the_wurtzite_phase": {"cell_A": [[9.546, 0.0, 0.0], [0.0, 11.023, 0.0], [0.0, 0.0, 10.37]], "fractional_positions": {"Ga": "0.9989 0.9970 0.0002; 0.1700 0.2478 0.0013; 0.0022 0.0010 0.5016; 0.1686 0.2472 0.5030; 0.0021 0.1668 0.7496; 0.1660 0.4141 0.7475; 0.9974 0.6671 0.2482; 0.0029 0.4999 0.5037; 0.0019 0.6663 0.7488; 0.3265 0.1628 0.2485; 0.4962 0.4162 0.2511; 0.4946 0.2462 0.5040; 0.4982 0.9254 0.2507; 0.4963 0.9183 0.7502; 0.8352 0.2479 0.9971; 0.6674 0.9996 0.5011; 0.8378 0.2463 0.5018; 0.6642 0.1691 0.7492; 0.8323 0.4162 0.7479; 0.6637 0.4984 0.9972; 0.8344 0.9219 0.2520; 0.6653 0.4975 0.5047; 0.8352 0.7554 0.5014; 0.6660 0.6666 0.7486", "Zn": "0.0075 0.1618 0.2499; 0.1692 0.4120 0.2504; 0.1653 0.9225 0.2485; 0.1709 0.9177 0.7516; 0.3341 0.9994 0.9988; 0.3300 0.0026 0.5050; 0.3365 0.1650 0.7495; 0.5009 0.4132 0.7516; 0.3322 0.4978 0.9987; 0.3329 0.6672 0.7480; 0.6673 0.9999 0.9984; 0.8304 0.7538 0.9973", "Ge": "0.0024 0.4981 0.9974; 0.1700 0.7515 0.9987; 0.1596 0.7562 0.5043; 0.4998 0.2501 0.9970; 0.4980 0.7508 0.9920; 0.3324 0.6622 0.2456; 0.3309 0.4948 0.5061; 0.5018 0.7553 0.5014; 0.6667 0.1676 0.2497; 0.8332 0.4163 0.2492; 0.6682 0.6681 0.2500; 0.8359 0.9208 0.7512", "N": "0.9912 0.9948 0.1825; 0.1712 0.2495 0.1833; 0.0013 0.1667 0.4430; 0.1703 0.4223 0.4442; 0.9903 0.0008 0.6882; 0.1613 0.2519 0.6878; 0.0005 0.1660 0.9381; 0.1562 0.4169 0.9372; 0.9869 0.4998 0.1817; 0.1710 0.7359 0.1834; 0.0020 0.6672 0.4370; 0.1600 0.9077 0.4409; 0.9964 0.5010 0.6887; 0.1601 0.7442 0.6780; 0.0110 0.6603 0.9412; 0.1600 0.9062 0.9451; 0.3389 0.9998 0.1916; 0.5076 0.2504 0.1869; 0.3332 0.1729 0.4331; 0.4954 0.4220 0.4394; 0.3390 0.9961 0.6914; 0.5086 0.2482 0.6821; 0.3412 0.1747 0.9447; 0.5047 0.4104 0.9481; 0.3405 0.5067 0.1953; 0.5019 0.7452 0.1865; 0.3340 0.6692 0.4357; 0.5083 0.9077 0.4359; 0.3298 0.4977 0.6811; 0.5075 0.7504 0.6767; 0.3333 0.6742 0.9443; 0.5045 0.9046 0.9366; 0.6675 0.0082 0.1957; 0.8205 0.2589 0.1884; 0.6668 0.1684 0.4313; 0.8341 0.4186 0.4305; 0.6728 0.9980 0.6892; 0.8327 0.2515 0.6885; 0.6634 0.1754 0.9386; 0.8379 0.4221 0.9406; 0.6707 0.5046 0.1948; 0.8248 0.7490 0.1961; 0.6612 0.6675 0.4337; 0.8330 0.9176 0.4397; 0.6748 0.5054 0.6859; 0.8338 0.7559 0.6904; 0.6542 0.6632 0.9378; 0.8367 0.9184 0.9269"}}, "run_times": ["one phase's search with PET-MAD, and its r²SCAN+rVV10 relaxations in our DFT code, 2 runs (96 atoms): 111 to 123 s each on 8 vCPUs (AMD EPYC, Intel Xeon).", "r²SCAN+rVV10 relaxations and responses to fields and strains, for 1 phase, in our DFT code (96 atoms): 119 s on one H100.", "the phases relaxed again in r²SCAN, in our DFT code, with steps from PET-MAD (96 atoms): 74 s on 8 vCPUs (Intel Xeon).", "r²SCAN relaxations and responses to fields and strains, for 1 phase, in our DFT code (96 atoms): 3,300 s on 16 vCPUs (AMD EPYC).", "the phases relaxed again in PBEsol, in our DFT code, with steps from PET-MAD (96 atoms): 95 s on 8 vCPUs (Intel Xeon).", "PBEsol relaxations and responses to fields and strains, for 1 phase, in our DFT code (96 atoms): 3,343 s on 16 vCPUs (Intel Xeon).", "the phases relaxed again in LDA, in our DFT code, with steps from PET-MAD (96 atoms): 43 s on 8 vCPUs (Intel Xeon).", "LDA relaxations and responses to fields and strains, for 1 phase, in our DFT code (96 atoms): 4,722 s on 16 vCPUs (Intel Xeon).", "HSE06 relaxations and responses to fields and strains, for 1 phase, in our DFT code (96 atoms): 8,667 s on 16 vCPUs (AMD EPYC)."]}